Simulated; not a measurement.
{"formula": "Hf6C4P", "space_group": "Cmcm", "property": "optical response and colour of a metal", "method": {"name": "r²SCAN", "program": "dft", "known_error": "In our tests on 21 metals, its reflectance near 633 nm missed the measured one by 4 percentage points in the median, but by 19 to 28 in copper, TiN and AuAl₂, and in an earlier test by 38 in VN."}, "notes": ["The spectrum is that of independent particles, without local fields or spin–orbit coupling. The free electrons' damping isn't calculated, but taken as 0.1 eV. The transitions between bands are smeared by 0.1 eV, and their lifetimes, which would smooth peaks and dips, are left out.", "A reflectance is a flat surface's at normal incidence, and the colour is that of its mirror reflection in daylight. They and ε are means over polarisations. The film is free-standing and has that mean ε, and the sunlight is AM1.5G. The sphere is far smaller than the wavelength, and a value for a range is a mean over photon energy.", "The lowest plasmon is taken as the first energy at which ε₁ rises through zero with an ε₂ under 2, or under 5 if that zero is sharp. The strongest peak of energy loss can lie far higher. Over 8 eV ε₁ often grazes zero, so the plasmon can be many eV wide, and another zero could have counted. Its energy hasn't been tested against measurement."], "structure": {"cell": {"a": 3.349, "b": 10.926, "c": 17.055}, "sites": [["Hf", "4a", 0, 0, 0], ["Hf", "4c", 0, 0.1583, 0.25], ["Hf", "8f", 0, 0.2744, 0.5785], ["Hf", "8f", 0, 0.4611, 0.1535], ["C", "8f", 0, 0.0902, 0.1244], ["C", "8f", 0, 0.3612, 0.0405], ["P", "4c", 0, 0.8373, 0.25]], "relaxed_in": "r²SCAN", "starting_structure": "a guess, made by putting other elements into another crystal's structure, and relaxing or resizing it with learned potentials"}, "values": {"unscreened_plasma_energy_of_free_electrons_eV": 2.74, "least_unscreened_plasma_energy_over_polarisations_eV": 1.65, "polarisation_of_plasmon_and_onset": "along b", "lowest_plasmon_eV": 20.28, "interband_onset_eV": null, "reflectance_percent": {"450 nm": 45, "550 nm": 42, "633 nm": 44, "650 nm": 44}, "permittivity_at_633_nm": {"ε1": 5.1, "ε2": 15}, "interband_ε2": {"0.5 eV": 45, "0.75 eV": 35, "1 eV": 28, "1.25 eV": 22, "1.5 eV": 18, "2 eV": 14, "3 eV": 13, "5 eV": 8.9}, "colour_CIELAB": {"L*": 71, "a*": 2, "b*": -2, "C*": 2}, "sunlight_absorbed_by_an_opaque_piece_percent": 51, "daylight_through_a_10_nm_film_percent": 31, "width_of_hyperbolic_range_eV": 0.0, "absorption_of_a_small_sphere_in_water_um2_per_um3": {"400 to 700 nm": 14, "700 to 1350 nm": 6.6}, "mean_interband_ε2_from_800_to_2500_nm": 28}, "ground_state": {"method": "r²SCAN", "program": "dft", "energy_above_hull_meV_per_atom": 0, "magnetic_order": "none"}, "notes_on_the_results": {"notes": ["The free electrons' plasma energy is 2.74 eV (3.1 along a, 3.2 along b and 1.7 along c). The plasmon is given for light polarised along b, where the crystal conducts best. That polarisation's ε₁ first rises through zero at 1.58 eV, but with an ε₂ of 13 that is too damped to count as a plasmon. The lowest zero that is sharp, or has little loss, is the plasmon at 20.28 eV.", "For light polarised along b, the ε₂ of the transitions between bands is already over 1 at 0.3 eV, the lowest energy that is looked at, so no onset is given. A clear window, in which it stays under 1 just above the plasmon, is looked for only where the plasmon lies under 5 eV.", "At 633 nm, depending on the polarisation, it reflects 47% along a, 39% along b and 46% along c, a contrast of 7 points by the unrounded values.", "The absorption of a small sphere of it in water has no strong, clear peak between 0.5 and 5 eV, but rises to 44 μm² per μm³ by 5 eV. The sphere's plasmon needs ε₁ near −3.5 and a small ε₂.", "From 0.3 eV, the lowest energy that is looked at, to 1.57 eV, ε₁ is negative for one polarisation and positive for another, and that is the widest of several such stretches. But to count as hyperbolic it has to be larger in size than ε₂ in both, and no such range is 0.05 eV wide. Within that stretch it comes nearest at 0.57 eV, where ε is −8.9 + 43i along a, −7.2 + 45i along b and 9.2 + 45i along c."]}, "run_times": {"this_property": ["r²SCAN single point with independent-particle optics (22 atoms, 216 k-points, 108-point k-mesh for the optics, 334 bands, k·p interpolation between the k-points): 88 s on 16 vCPUs (AMD EPYC)."]}}